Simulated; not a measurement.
{"formula": "Ru6ZnP4", "space_group": "P-6m2", "property": "Bader charges", "method": {"name": "r²SCAN, with Bader's analysis of the density", "program": "our DFT code", "known_error": "In our tests on over 100 crystals, our DFT code's and VASP's mean charges of an element differed by 0.01 e in the median, and by about 0.3 e at most, in perchlorates, where our DFT code's match a calculation with all the electrons."}, "notes": ["Sites are numbered by element in the order of the structure's list, and are given only where an element's atoms differ by 0.05 e or more.", "A Bader charge is not an oxidation state: in a salt it's usually smaller, and in an alloy it also counts how the atoms share the space.", "Our own script averages the atoms' charges, and gives any maximum of the density on a bond between two like atoms of a non-metal or metalloid to those atoms.", "Electrons between the atoms, as in an electride, count as an atom's unless the density has a maximum there."], "structure": {"cell": {"a": 7.007, "c": 3.476}, "sites": [["Ru", "3j", 0.5379, 0.4621, 0], ["Ru", "3k", 0.1908, 0.8092, 0.5], ["Zn", "1a", 0, 0, 0], ["P", "1c", "1/3", "2/3", 0], ["P", "3k", 0.8132, 0.1868, 0.5]], "relaxed_in": "r²SCAN", "starting_structure": "a calculated one from the Alexandria database"}, "values": {"mean_charges_e": {"Ru": 0.06, "Zn": 0.68, "P": -0.26}, "charges_of_unlike_sites_e": {"Ru1": 0.14, "Ru2": -0.03, "P1": -0.3, "P2": -0.24}, "mean_basin_volumes_Å3": {"Ru": 14.1, "Zn": 12.2, "P": 12.8}}, "ground_state": {"method": "r²SCAN", "program": "our DFT code", "energy_above_hull_meV_per_atom": 46, "magnetic_order": "none"}, "run_times": {"this_property": ["Our DFT code, r²SCAN single point with Bader charges (11 atoms, 686 k-points): 40 s on 4 vCPUs (AMD EPYC)."]}}